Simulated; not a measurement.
{"formula": "CsRe3Se4Br2", "space_group": "P2_1/c", "property": "Bader charges", "method": {"name": "r²SCAN+rVV10, with Bader's analysis of the density", "program": "our DFT code", "known_error": "In our tests on over 100 crystals, our DFT code's and VASP's mean charges of an element differed by 0.01 e in the median, and by about 0.3 e at most, in perchlorates, where our DFT code's match a calculation with all the electrons."}, "notes": ["Sites are numbered by element in the order of the structure's list, and are given only where an element's atoms differ by 0.05 e or more.", "A Bader charge is not an oxidation state: in a salt it's usually smaller, and in an alloy it also counts how the atoms share the space.", "Our own script averages the atoms' charges, and gives any maximum of the density on a bond between two like atoms of a non-metal or metalloid to those atoms.", "The values leave out spin–orbit coupling.", "The remaining notes are on the crystal's structure and ground state.", "The gap in r²SCAN+rVV10 is typically 20 to 30% too narrow, by our tests."], "structure": {"cell": {"a": 6.573, "b": 18.624, "c": 9.945, "beta": 115.35}, "sites": [["Cs", "4e", 0.042, 0.1892, 0.0477], ["Re", "4e", 0.1438, 0.58, 0.1115], ["Re", "4e", 0.174, 0.0609, 0.6541], ["Re", "4e", 0.2115, 0.0046, 0.4261], ["Se", "4e", 0.1045, 0.522, 0.3307], ["Se", "4e", 0.1785, 0.6288, 0.8844], ["Se", "4e", 0.237, 0.1383, 0.466], ["Se", "4e", 0.4835, 0.0149, 0.2966], ["Br", "4e", 0.3305, 0.695, 0.2549], ["Br", "4e", 0.4081, 0.147, 0.8636]], "relaxed_in": "r²SCAN+rVV10", "starting_structure": "a measured one from the Crystallography Open Database"}, "values": {"mean_charges_e": {"Cs": 0.85, "Re": 0.78, "Se": -0.51, "Br": -0.57}, "charges_of_unlike_sites_e": {"Re1": 0.8, "Re2": 0.82, "Re3": 0.7}, "mean_basin_volumes_Å3": {"Cs": 38.5, "Re": 14.1, "Se": 29.9, "Br": 37.2}}, "ground_state": {"method": "r²SCAN+rVV10", "program": "our DFT code", "energy_above_hull_meV_per_atom": 0, "magnetic_order": "none"}, "run_times": {"this_property": ["Our DFT code, r²SCAN+rVV10 single point with Bader charges (40 atoms, 40 k-points): 82 s on 16 vCPUs (AMD EPYC)."]}}